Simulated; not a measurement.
{"title": "B in place of Al, by its depth in H-covered AlN(000-1)", "sort": "surface segregation", "process": "epitaxy on AlN from the vapour, or its doping, pretreatment or contamination", "equation": "B (deep) + Al (shallow) → B (shallow) + Al (deep)", "surface": "H-covered AlN(000-1): the face that ends in N. Three top atoms in four bear H.", "series": [{"series": "surface segregation, as the dopant changes (its sublattice: cation sites; crystal: AlN; face: (000-1); cover: H; with one top atom in four uncovered)", "what_changes": "the dopant", "here": "B"}, {"series": "surface segregation, as the crystal changes (dopant: B; its sublattice: cation sites; face: (000-1); cover: H; with one top atom in four uncovered)", "what_changes": "the crystal", "here": "AlN"}, {"series": "surface segregation, as the face changes (dopant: B; its sublattice: cation sites; crystal: AlN; cover: H)", "what_changes": "the face", "here": "(000-1), with one top atom in four uncovered"}], "method": {"slab": "The slab has 10 atomic layers, and was built at the bulk's r²SCAN+rVV10 lattice constants. Its lowest two layers are held, as is the underside's ending of H on three dangling bonds in four and NH₃ on the fourth. The top's reconstruction and cover were chosen, and weren't tested against others. The dopant was relaxed from the lattice's sites. No other form, such as an interstitial, was searched for. For this record DFT relaxed all but the 45 held atoms of the slab's 150 (Al₅₉BN₆₃H₂₇), in a periodic cell of 10.75 by 10.75 Å at 120° (1.00 nm²) that is 27.5 Å high.", "dft": "Plane-wave PAW DFT in our DFT code, with a cutoff of 510 eV (around which the plane waves fade out), a 2×2 mesh of k-points shifted from Γ by 0.5 and 0.5 of a step, Gaussian smearing of 0.02 eV and a dipole correction. Structures were converged on r²SCAN+rVV10's own forces, to 0.03 eV/Å unless a doubt says otherwise, by our optimiser, in which a learned potential only chooses the next point. Each energy is then a single point with a search for lower electronic states, magnetic ones included. The values in HSE06-D3(BJ), rev-vdW-DF2, RPBE and ωB97M-V are such single points on r²SCAN+rVV10's structures, and not those methods' own minima or saddles. RPBE has no dispersion term, so can put a state that dispersion binds, as it does a large adsorbed molecule, far too high.", "search": "Each slab was relaxed by DFT from the built lattice, with no search for rebuilt forms, so a lower form may exist."}, "known_errors": ["This sort of step missed our check against measurements. Against 6 measured segregation enthalpies on Si(001) and Ge(001), r²SCAN+rVV10 was off by 0.29 eV on average (53% of their mean size), and too low in 4. On the same structures the error was 0.30 eV (53%) in HSE06-D3(BJ), 0.26 eV (47%) in rev-vdW-DF2, 0.28 eV (51%) in RPBE. Of 9 differences over 0.3 eV between those cases, r²SCAN+rVV10 had the right sign in 8, and was off by 0.39 eV (72%) on average. The references are all one laboratory's, from growth that may not have reached equilibrium, and no compound was checked.", "On our structures, mostly of non-metals, VASP's single points repeated 133 of r²SCAN+rVV10's barriers to 0.008 eV on average (1% of their mean size), and 159 reaction energies to 0.012 eV (1%). A finer k-mesh moved such values by under 0.01 eV on average (under 1%), and by 0.17 eV at most.", "Segregation energies can depend more on the k-mesh than that average, where the dopant gives a carrier. A dopant can also give its carrier to the surface's own states, and its energy then needn't have levelled off by the deep reference's layer.", "Energies are electronic ones, extrapolated to no smearing, with no zero-point, thermal or entropy terms and no spin–orbit coupling. They hold for this slab and coverage, and the slab's size wasn't varied for this case."], "values": [{"quantity": "segregation energy to the second atomic layer", "definition": "The neutral slab's energy with the B atom there, less that with it in the sixth atomic layer, so it's negative where the shallower site is favoured. There is one B atom to 100 Å² of the face, so neither state is the dilute bulk's. Where a layer has several such sites, the lowest counts.", "eV": {"r²SCAN+rVV10": -0.9, "HSE06-D3(BJ)": -0.98, "rev-vdW-DF2": -0.86, "RPBE": -0.86, "ωB97M-V": -0.91}, "agreement": "The slab's 4 methods with dispersion agree on the sign, and span 0.12 eV, or 13% of r²SCAN+rVV10's value. RPBE, without dispersion, has the same sign as r²SCAN+rVV10."}, {"quantity": "segregation energy to the fourth atomic layer", "definition": "As for the value before, at this site.", "eV": {"r²SCAN+rVV10": -0.07, "HSE06-D3(BJ)": -0.09, "rev-vdW-DF2": -0.06, "RPBE": -0.06, "ωB97M-V": -0.07}, "agreement": "The slab's 4 methods with dispersion agree on the sign, and span 0.03 eV. RPBE, without dispersion, has the same sign as r²SCAN+rVV10."}], "states": {"about": "All of these are r²SCAN+rVV10's, unless a key names another method. An atom's number is its place in the cell, and a bonded neighbour is any atom within about 1.3 times the sum of the covalent radii, which at a saddle can be a mere contact. A slab's gap and edges are those of the whole thin slab at its k-points, surface states and underside included, so they aren't the material's own. Those points omit Γ, so they can overstate even the slab's gap, and serve only to compare states. The dipole is the whole cell's, and is positive where its positive end is on top.", "each": [{"state": "B in the second atomic layer", "formula": "Al₅₉BN₆₃H₂₇", "forms_relaxed_by_dft": 2, "bonded_neighbours_Å": {"B18": "N30 1.56, N8 1.65, N4 1.65, N5 1.66"}, "bader_charges_e": {"B18": 2.23}, "gap_eV": {"r²SCAN+rVV10": 3.4, "HSE06-D3(BJ)": 3.87}, "band_edges_from_the_vacuum_eV": {"r²SCAN+rVV10": {"highest_filled": -4.1, "lowest_empty": -0.7}, "HSE06-D3(BJ)": {"highest_filled": -4.58, "lowest_empty": -0.71}}, "dipole_e_Å": 1.12, "positions_Å": "N4 4.35 1.77 18.64; N5 2.04 3.10 18.64; N8 4.35 4.44 18.64; B18 3.58 3.10 18.04; N30 3.58 3.10 16.48"}, {"state": "B in the fourth atomic layer", "formula": "Al₅₉BN₆₃H₂₇", "forms_relaxed_by_dft": 2, "bonded_neighbours_Å": {"B41": "N53 1.62, N31 1.67, N27 1.67, N30 1.73"}, "bader_charges_e": {"B41": 2.18}, "gap_eV": {"r²SCAN+rVV10": 3.32, "HSE06-D3(BJ)": 3.78}, "band_edges_from_the_vacuum_eV": {"r²SCAN+rVV10": {"highest_filled": -3.98, "lowest_empty": -0.65}, "HSE06-D3(BJ)": {"highest_filled": -4.46, "lowest_empty": -0.68}}, "dipole_e_Å": 1.19, "positions_Å": "N27 0.99 1.74 16.26; N30 3.40 3.10 16.26; N31 0.99 4.46 16.26; B41 1.76 3.10 15.68; N53 1.79 3.10 14.06"}, {"state": "B in the sixth atomic layer", "formula": "Al₅₉BN₆₃H₂₇", "forms_relaxed_by_dft": 2, "bonded_neighbours_Å": {"B66": "N78 1.64, N52 1.69, N56 1.69, N53 1.69"}, "bader_charges_e": {"B66": 2.18}, "gap_eV": {"r²SCAN+rVV10": 3.32, "HSE06-D3(BJ)": 3.78}, "band_edges_from_the_vacuum_eV": {"r²SCAN+rVV10": {"highest_filled": -3.98, "lowest_empty": -0.65}, "HSE06-D3(BJ)": {"highest_filled": -4.46, "lowest_empty": -0.68}}, "dipole_e_Å": 1.19, "positions_Å": "N52 4.38 1.73 13.77; N53 2.00 3.10 13.77; N56 4.38 4.48 13.77; B66 3.58 3.10 13.19; N78 3.58 3.10 11.55"}]}, "run_times": ["r²SCAN+rVV10 relaxation in our DFT code, with the learned potential PET-MAD choosing the steps, 6 runs (150 atoms): 71 to 233 s each on 16 vCPUs (AMD EPYC, Intel Xeon).", "r²SCAN+rVV10 single point in our DFT code, with a search for lower electronic states, 6 runs (150 atoms): 82 to 203 s each on 16 vCPUs (AMD EPYC, Intel Xeon).", "rev-vdW-DF2 single point in our DFT code, with a search for lower electronic states, 3 runs (150 atoms): 85 to 184 s each on 16 vCPUs (Intel Xeon, Intel Xeon 6975P-C).", "RPBE single point in our DFT code, with a search for lower electronic states, 3 runs (150 atoms): 64 to 137 s each on 16 vCPUs (Intel Xeon).", "HSE06-D3(BJ) single point in our DFT code, with a search for lower electronic states, 3 runs (150 atoms): 400 to 2,183 s each on 16 vCPUs (AMD EPYC, Intel Xeon).", "ωB97M-V single point in our DFT code, with a search for lower electronic states, 2 runs (150 atoms): 1,410 to 1,558 s each on 16 vCPUs (AMD EPYC).", "ωB97M-V single point in our DFT code, with a search for lower electronic states (150 atoms): 36 s on one H100."]}